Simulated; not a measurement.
{"formula": "SrCaSn", "space_group": "P4/nmm", "property": "orbital make-up of the electronic states", "method": {"name": "r²SCAN, with Löwdin's projections of the states", "program": "our DFT code", "known_error": "In our tests on 61 crystals, our DFT code and VASP agreed within 0.05 eV on a centre and 1 point on a share nine times in ten, but another choice of orbitals often changes a share by 10 to 60% of itself, and typically moves a centre by 0.1 eV, or by 0.3 for an early metal's d and 0.7 for a metal's p."}, "notes": ["Our DFT code projects the states on free atoms' orbitals, made orthogonal by Löwdin's method, and our own script averages over energy, so counts and shares are approximate.", "A shell's centre is the mean energy of the middle 80% of its filled states, over all its element's atoms, and its marks are the means around their 10% and 90% points. Its count includes its share of the bonds, so a formally empty shell has one too.", "Energies are from the valence-band top, and states are counted down to −17 eV. A shell may have gaps between its marks, so its centre is a mean and needn't be a level. Weight in a distant band can pull a mark far out, and the centre too.", "The shares of the highest filled and the lowest empty state are means over any states that are degenerate with them. Those within 0.3 eV can differ, since a flatter band nearby can outweigh that state.", "The rest of the states lies in shells that aren't named, such as most elements' outer s, or in no orbital, as between the atoms. At the lowest empty state it is so large that the named shells are a poor description. Most metals' empty p shells aren't projected on, so their neighbours' counts and shares take in part of that weight.", "The empty d shells of Sr and Ca are projected on for the shares, and not for the counts.", "The d shells of Sr and Ca are wide enough to take in part of the neighbours' states, so their weight in the filled states can be too high.", "These states are calculated without spin–orbit coupling, which would split Sn 5p.", "The remaining notes are on the crystal's structure and ground state.", "With spin–orbit coupling a gap in r²SCAN is usually too narrow, so it needn't be nearer the real one than the gap without."], "caution": "The crystal's structure or ground state is in some doubt; see the notes after the results.", "structure": {"origin_choice": 2, "cell": {"a": 5.117, "c": 8.274}, "sites": [["Sr", "2c", 0.25, 0.25, 0.3596], ["Ca", "2a", 0.75, 0.25, 0], ["Sn", "2c", 0.25, 0.25, 0.7647]], "relaxed_in": "r²SCAN", "starting_structure": "a calculated one from the Alexandria database"}, "values": {"filled_shells": {"Sn 5s": {"electrons_per_atom": 1.7, "centre_eV": -6.42, "lower_mark_eV": -6.8, "upper_mark_eV": -5.2}, "Sn 5p": {"electrons_per_atom": 4.5, "centre_eV": -0.93, "lower_mark_eV": -2.0, "upper_mark_eV": -0.3}}, "shares_within_0.3_eV_of_the_valence_band_top_percent": {"Sn 5p": 68, "Sr 4d": 16, "Ca 3d": 12, "the rest": 4}, "shares_within_0.3_eV_of_the_conduction_band_bottom_percent": {"Ca 3d": 45, "Sr 4d": 16, "Sn 5p": 6, "the rest": 32}, "shares_of_the_highest_filled_state_percent": {"Sn 5p": 91, "Ca 3d": 2, "Sr 4d": 1, "the rest": 6}, "shares_of_the_lowest_empty_state_percent": {"Ca 3d": 44, "Sr 4d": 14, "Sn 5p": 3, "the rest": 40}}, "ground_state": {"method": "r²SCAN", "program": "our DFT code", "energy_above_hull_meV_per_atom": 55, "magnetic_order": "none"}, "notes_on_the_results": {"notes": ["The remaining notes are on the crystal's structure and ground state.", "The crystal lies 55 meV per atom above another structure of this formula, a measured one (COD 1528699) in space group Pnma.", "In r²SCAN, a gap as narrow as this crystal's is often half the real one, or less."]}, "run_times": {"this_property": ["Our DFT code, r²SCAN single point with density of states, 2 runs (6 atoms, 144 k-points, 847-point k-mesh for the density of states): 7 to 21 s each on 16 vCPUs.", "Of these, the runs added for the analysis of the shells (methods run: r²SCAN) used 1.9 vCPU-minutes.", "Of these, the runs added for the analysis of the band edges (methods run: r²SCAN) used 5.6 vCPU-minutes.", "A calculation may also rest on runs that weren't added for it."]}}